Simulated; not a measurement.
{"formula": "Sr2Hf3O8", "space_group": "C2/m", "property": "Seebeck coefficient against doping and temperature", "of": {"carriers": "electrons"}, "method": {"name": "Boltzmann equation at a constant relaxation time, on HSE06's bands with spin–orbit coupling, as our own script fitted them to its levels and r²SCAN's", "program": "The DFT code and BoltzTraP2 26.3.1"}, "notes": ["BoltzTraP2 interpolated the bands from 329 k-points that symmetry leaves distinct, and misses further points near the edges by about 1 meV.", "Each mass is that of one parabolic band with as many electrons and the same conductivity or Seebeck coefficient.", "The values without an axis are for grains of all orientations side by side. In so low a symmetry the axes are the conductivity's principal ones, which are found anew at each doping and temperature.", "While one sign of carrier conducts, the coefficient depends on how the relaxation time changes with energy, and not on its length. The second set of values has scattering in proportion to the density of states, which in doped crystals missed measurements by more, nearly always falling short, and sometimes had the wrong sign.", "Doping only moves the Fermi level in the static crystal's bands, which is crude at 10²¹ per cm³. Phonon drag and polarons are left out, and whether the crystal can be so doped or so heated isn't calculated.", "The remaining notes are on the crystal's structure and ground state.", "The gap in r²SCAN is typically 20 to 30% too narrow, by our tests."], "caution": "Some of these results are doubtful; see the notes after them.", "values": {"net_doping_per_cm3": [1e+18, 1e+19, 1e+20, 1e+21], "seebeck_coefficient_microvolt_per_K": {"300 K": [-577, -380, -192, -58], "600 K": [-670, -472, -278, -112], "900 K": [-726, -527, -331, -152]}, "seebeck_coefficient_with_scattering_by_density_of_states_microvolt_per_K": {"300 K": [-519, -323, -141, -23], "600 K": [-609, -411, -218, -65], "900 K": [-665, -467, -272, -104]}, "seebeck_coefficient_by_axis_microvolt_per_K": {"best conducting": {"300 K": [-560, -363, -209, -71], "600 K": [-694, -496, -301, -131], "900 K": [-750, -552, -355, -171]}, "second": {"300 K": [-599, -401, -176, -41], "600 K": [-647, -449, -255, -91], "900 K": [-700, -502, -306, -130]}, "third": {"300 K": [-570, -372, -184, -44], "600 K": [-653, -455, -260, -84], "900 K": [-696, -498, -301, -114]}}, "conductivity_over_relaxation_time_1e18_per_ohm_m_s": {"300 K": [0.026, 0.26, 2.6, 22], "600 K": [0.024, 0.24, 2.4, 20], "900 K": [0.022, 0.22, 2.1, 19]}, "conductivity_over_relaxation_time_by_axis_1e18_per_ohm_m_s": {"best conducting": {"300 K": [0.033, 0.33, 3.3, 35], "600 K": [0.034, 0.34, 3.4, 34], "900 K": [0.034, 0.34, 3.4, 34]}, "second": {"300 K": [0.031, 0.31, 3.1, 20], "600 K": [0.026, 0.26, 2.5, 18], "900 K": [0.021, 0.21, 2.0, 16]}, "third": {"300 K": [0.015, 0.15, 1.5, 10], "600 K": [0.013, 0.13, 1.2, 9.1], "900 K": [0.01, 0.1, 1.0, 7.8]}}, "fermi_level_above_the_conduction_band_bottom_eV": {"300 K": [-0.11, -0.05, 0.03, 0.17], "600 K": [-0.27, -0.15, -0.03, 0.15], "900 K": [-0.46, -0.29, -0.1, 0.12]}, "conductivity_mass_in_electron_masses": {"300 K": [1.1, 1.1, 1.1, 1.3], "600 K": [1.2, 1.2, 1.2, 1.4], "900 K": [1.3, 1.3, 1.3, 1.5]}, "seebeck_mass_in_electron_masses": {"300 K": [1.9, 1.9, 1.9, 2.0], "600 K": [2.0, 2.0, 2.0, 2.1], "900 K": [2.0, 2.0, 2.0, 2.1]}, "highest_power_factor_over_relaxation_time_1e10_W_per_m_K2_s": {"300 K": 10, "600 K": 27, "900 K": 44}, "doping_at_that_power_factor_per_cm3": {"300 K": 2e+20, "600 K": 6e+20, "900 K": 1e+21}, "seebeck_coefficient_at_that_power_factor_microvolt_per_K": {"300 K": -132, "600 K": -142, "900 K": -152}, "gap_of_these_bands_eV": 5.95}, "structure": {"cell": {"a": 11.859, "b": 6.515, "c": 5.451, "beta": 110.71}, "sites": [["Sr", "4i", 0.2798, 0, 0.8409], ["Hf", "2a", 0, 0, 0], ["Hf", "4h", 0, 0.2629, 0.5], ["O", "4i", 0.0961, 0, 0.4071], ["O", "4i", 0.3969, 0, 0.5445], ["O", "8j", 0.1027, 0.2169, 0.8912]], "relaxed_in": "r²SCAN", "starting_structure": "a calculated one from the Alexandria database"}, "ground_state": {"method": "r²SCAN", "program": "dft", "energy_above_hull_meV_per_atom": 69, "magnetic_order": "none"}, "notes_on_the_results": {"notes": ["The bands are r²SCAN's, corrected by a fit to HSE06's own levels at 39 k-points. Near the edges the fit misses a point that is left out of it by about 4 meV, on average.", "The bands have a gap of 5.95 eV, against a gap of 4.85 eV in r²SCAN with spin–orbit coupling.", "Within 0.3 eV of their bottom, the conduction bands have minima at the zone-boundary point k = (0, 0, 0.5) (one valley), at Γ (one valley, 0.01 eV higher) and at a point near k = (0.11, 0, 0.35) (2 valleys, 0.22 eV higher). Here k is in the reciprocal axes of the conventional cell. Valleys with a barrier of under 15 meV between them count as one.", "The highest power factor is sought among the dopings of 10¹⁷ to 10²¹ per cm³ that give the coefficient the carriers' own sign, and leave the Fermi level within 0.5 eV of the gap. At 900 K it is still rising at one of those limits."], "on_the_method": {"known_error": "In our only tests with gaps over 1 eV in r²SCAN, on three oxides and TiCoSb, whose gaps reach 2.2 eV, it fell short of all 14 measured coefficients, typically by a third."}}, "run_times": {"this_property": ["r²SCAN+SOC single point with band energies, 8 runs (13 atoms, 48 k-points): from 11 s (bands at 14 k-points) to 30 s (bands at 78 k-points) on 16 vCPUs (AMD EPYC), summing to 2.6 min.", "Gaussian-process model of a hybrid's correction to the bands, 3 runs: 2 to 3 s each on 4 vCPUs (AMD EPYC), summing to 7 s.", "HSE06+SOC single point with band energies, 3 runs (13 atoms, 24 k-points, light settings): from 1.9 min (bands at 9 k-points) to 2.1 min (bands at 12 k-points) on 16 vCPUs (AMD EPYC), summing to 5.9 min.", "BoltzTraP2, band interpolation and Boltzmann transport (13 atoms, 13 bands, 329 irreducible k-points): 10 s on 4 vCPUs (AMD EPYC).", "BoltzTraP2, band interpolation and search for valleys (13 atoms, 13 bands, 329 irreducible k-points): 5 s on 4 vCPUs (AMD EPYC).", "Together these used 2.3 vCPU-hours."]}}